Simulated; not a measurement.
{"formula": "OsSe2", "space_group": "Pa-3", "property": "relaxed structure and ground state", "method": {"name": "r²SCAN+D3", "program": "dft", "in_general": "The crystal is relaxed with density functional theory in a plane-wave PAW code, using r²SCAN+D3, with spin. That is r²SCAN, a meta-GGA functional, with the D3(BJ) correction for dispersion forces. DFT starts from a learned potential's guess (PET-MAD or PET-OMat) where that lies near the starting structure, and from the starting structure too where the guess goes far. A few collinear magnetic orders are tried wherever a moment survives, and the relaxation keeps the starting symmetry unless such an order lowers it. All this is at 0 K, for perfectly ordered crystals, without zero-point energy, spin–orbit coupling or a Hubbard U. D3 adds an attraction between pairs of atoms, whose strength goes by their elements and their numbers of neighbours. It is used with Becke–Johnson damping and without its three-body term. D4 has one, but its pair terms differ too, since they depend on charges and have other fitted numbers. In the binding between layers, chains or molecules, that difference outweighed the triples in about half of 38 crystals that we compared. For some elements the pairs' strength can change abruptly with the number of neighbours, which put steps of up to 75 meV per atom in the energies of their measured crystals as we scaled the cells. Such steps turned up with Cr, Mn, Fe, Co, Ni, Ge, Mo, Tc, Ru, Pd, In, Sn, W, Re, Tl and Pb, though seldom with some of them."}, "values": {"volume_Å3_per_atom": 17.56, "density_g_per_cm3": 10.97, "formation_energy_eV_per_atom": -0.305, "band_gap_eV": 0.0, "magnetic_order": "none"}, "structure": {"cell": {"a": 5.951}, "sites": [["Os", "4a", 0, 0, 0], ["Se", "8c", 0.3785, 0.3785, 0.3785]], "relaxed_in": "r²SCAN+D3", "starting_structure": "a measured one from the Crystallography Open Database", "before_relaxation": {"space_group": "Pa-3", "cell": {"a": 5.946}, "sites": [["Os", "4a", 0, 0, 0], ["Se", "8c", 0.382, 0.382, 0.382]]}}, "measured": ["Measured at an unlisted temperature: a = 5.946 Å (Stassen and Heyding, Canadian Journal of Chemistry, 1968; COD 9012407). The relaxed volume is 0.2% larger. In the measured cell, the relaxed fractional coordinates put every atom within 0.04 Å of its measured place."], "notes_on_the_results": {"notes": ["Relaxed OsSe₂: space group Pa-3, 12 atoms in the primitive cell, 17.56 Å³ per atom, 10.97 g/cm³", "Neighbours: Os has 6 Se at 2.47 Å [OsSe₆ octahedron, angles 85 to 95°]. Se has 3 Os at 2.47 Å and 1 Se at 2.50 Å.", "Formation energy: −0.305 eV per atom, from hcp Os (space group P6_3/mmc) and trigonal Se (space group P3_121).", "Magnetism: no moments. No lower state came from starting with parallel spins.", "Band gap (r²SCAN+D3): none, as the valence and conduction bands overlap, by at least 0.03 eV. The density of states at the Fermi level, averaged over about 0.1 eV, is under 0.02 per eV per atom."]}, "run_times": {"this_calculation": ["r²SCAN+D3 single point, 5 runs (12 atoms): from 8 s (54 k-points, spin-polarised) to 16 s (432 k-points) on 4 vCPUs (AMD EPYC), summing to 59 s.", "r²SCAN+D3 relaxation (12 atoms, 250 k-points, 5 steps): 25 s on 16 vCPUs (Intel Xeon).", "r²SCAN+D3 single point with band energies, 2 runs (12 atoms, 250 k-points): 5 s (bands at 69 k-points) and 14 s (bands at 196 k-points) on 16 vCPUs.", "r²SCAN+D3 single point with band energies (12 atoms, 250 k-points, bands at 9 k-points): 9 s on 4 vCPUs (AMD EPYC).", "s-dftd3, D3 dispersion energies at several volumes (12 atoms): 1 s on 4 vCPUs (AMD EPYC).", "Together these used 16 vCPU-minutes."]}}